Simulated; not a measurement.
{"formula": "La2O3", "space_group": "P-3m1", "property": "point defect", "of": {"defect": "S on O's site", "site": ["O", "1a", 0, 0, 0]}, "method": {"name": "DD-RSH-CAM supercell at one k-point, with the atoms relaxed from where r²SCAN left them after a search in PBEsol, and corrected for its size, with r²SCAN's changes of energy in a larger supercell of 120 atoms", "program": "VASP 6.6.1, with our DFT code for the band gap and the permittivities, and pydefect 0.10.1 for the correction", "known_error": "This sort of defect wasn't checked systematically, but donors' levels deeper than 0.1 eV were 0.4 eV from measured ones on average, and anion vacancies' 0.2 eV; those tests had no larger supercell and no relaxation in the hybrid."}, "notes": ["No charge more positive than +4 was calculated, though it may reach one, so a level may be missing. An electron that might trap itself beside it wasn't sought. Only the nearest neighbours are listed, so longer bonds may be left out. An element's sites are numbered in the order in which the structure lists them.", "In our tests on nine oxides of Zn, Cd or main-group metals, DD-RSH-CAM's gap was always wider than the measured one, by 0.7 eV on average. So this gap may be too wide, and levels may lie nearer one edge or both than is given.", "The remaining notes are on the crystal's structure and ground state.", "The gap in r²SCAN is typically 20 to 30% too narrow, by our tests."], "caution": "Some of these results are doubtful; see the notes after them.", "structure": {"cell": {"a": 3.935, "c": 6.126}, "sites": [["La", "2d", "1/3", "2/3", 0.2461], ["O", "1a", 0, 0, 0], ["O", "2d", "1/3", "2/3", 0.6461]], "relaxed_in": "r²SCAN", "starting_structure": "a calculated one from the Materials Project"}, "values": {"host_band_gap_eV": 6.29, "stable_charges": null, "transition_levels": [{"charges": "+4/+3", "above_valence_band_eV": null, "below_conduction_band_eV": null}, {"charges": "+3/+2", "above_valence_band_eV": null, "below_conduction_band_eV": null}, {"charges": "+2/0", "above_valence_band_eV": null, "below_conduction_band_eV": null}]}, "ground_state": {"method": "r²SCAN", "program": "our DFT code", "energy_above_hull_meV_per_atom": 0, "magnetic_order": "none"}, "notes_on_the_results": {"notes": ["Charges from +4 to −2 were calculated, in a supercell of 60 atoms whose images lie 10.0 Å apart. There, at one mean-value k-point, away from Γ, VASP relaxed 58 defect structures with PBEsol, and then, with r²SCAN, the best at each charge that the defect held. A relaxation stops, often at its first step in the second functional, once it is predicted to gain under 4 meV more in the first or 8 meV in the second, and that gain is counted. One that runs out of steps may have up to 50 meV left. The size correction (after Kumagai and Oba) uses a static permittivity of 26 to 27 by axis. Each of two sites of O had its own search through the charges. The numbers here are for the site O1, on which the defect costs least in r²SCAN, to within 0.1 eV, in mid-gap.", "VASP then relaxed the perfect cell and eight of the defect's structures in DD-RSH-CAM, on the same lattice. The perfect cell's atoms moved by up to 0.01 Å, which gained 0.04 eV, and the defect's structures were given the same moves beforehand. The valence-band top is the perfect cell's highest level, moved by r²SCAN's step from its k-point to the true top. The gap of 6.29 eV is DD-RSH-CAM's by our DFT code on r²SCAN's structure, less the 0.03 eV by which relaxing narrowed it at the cell's k-point. DD-RSH-CAM's share of exact exchange falls from 100% at short range to 22% at long range, which is the inverse of the crystal's electronic permittivity, and is half way between at 0.3 Å.", "The study in r²SCAN has these doubts. At a charge of +2, but for the move of the valence-band top to HSE06's, holes are bound hardly more deeply than in the perfect crystal, if at all, and may lie on the host. So that charge isn't counted. Whether a charge more positive than 0 is stable isn't known, since that turns on an energy that this method can't give. The hybrid started only from its structures, so a level beside a charge of +2 isn't settled here either.", "A charge of −1 or −2 isn't counted, since its last carriers may belong to the host, and stay near the defect only in so small a cell. But it may be a real state of the defect.", "With r²SCAN, VASP also relaxed the states that are stable or nearly so in a larger supercell, of 120 atoms whose images lie 13.6 Å apart, and corrected them likewise. That changed their energies by +0.09 eV at +2, +0.04 eV at +1, −0.01 eV at 0, −0.06 eV at −1 and +0.08 eV at −2. DD-RSH-CAM wasn't run in that cell, and its energies at those charges are given the same changes.", "As the Fermi level rises through the gap, the defect's charge seems to go from +4 to +3, then +2, then 0, then −1, then −2. (+4/+3) isn't settled, and came out 1.09 eV above the valence-band top and 5.20 eV below the conduction-band bottom. (+3/+2) isn't settled, and came out 1.14 eV above the valence-band top and 5.15 eV below the conduction-band bottom. (+2/0) isn't settled, and came out 1.93 eV above the valence-band top and 4.36 eV below the conduction-band bottom. It takes more than one electron at once (negative U), and there the charge +1 lies 0.90 eV higher. (0/−1) isn't settled, and came out 5.73 eV above the valence-band top and 0.57 eV below the conduction-band bottom. (−1/−2) isn't settled, and came out 5.84 eV above the valence-band top and 0.46 eV below the conduction-band bottom.", "Counting from the valence-band top, the study from r²SCAN's energies, in HSE06's gap of 5.3 eV, has (+2/0) at 1.13 eV. That puts (+2/0) 4.16 eV below HSE06's conduction-band bottom. Not all of that study's levels are settled.", "At a charge of 0, it has 6 La at 2.87 Å and 6 O at 3.19 Å, where O had 6 La at 2.73 Å and 6 O at 3.14 Å. At a charge of −1, with one unpaired electron and 61% of the atoms' spin on six La, it has 6 La at 2.86 Å and 6 O at 3.18 to 3.24 Å, where O had 6 La at 2.73 Å and 6 O at 3.14 Å. At a charge of −2, it has 6 La at 2.85 to 2.91 Å and 6 O at 3.16 to 3.20 Å, where O had 6 La at 2.73 Å and 6 O at 3.14 Å. At a charge of +2, it has 6 O at 1.66 to 3.20 Å and 4 La at 2.84 to 2.93 Å, where O had 6 La at 2.73 Å and 6 O at 3.14 Å (of which 2 La are now 2.96 to 3.01 Å away), and one O atom has moved 1.5 Å towards the defect's site. At a charge of +3, with one unpaired electron and 64% of the atoms' spin on one S and one O, it has 6 O at 1.55 to 3.14 Å, where O had 6 La at 2.73 Å and 6 O at 3.14 Å (of which 6 La are now 2.93 to 3.08 Å away), and one O atom has moved 1.7 Å towards the defect's site.", "The defect's own relaxation in DD-RSH-CAM gained 0.78 eV at +4, 0.19 eV at +3, 0.07 eV at +2, 0.02 eV at +1, 0.01 eV at 0, 0.25 eV at −1 and 0.03 eV at −2.", "The following capture's numbers are only for information, and aren't settled, since its level isn't. At a charge of +3 the defect can capture an electron from the conduction-band bottom, which frees 5.15 eV. The atoms then move, by 3.4 amu^½ Å in mass-weighted distance, and give 1.05 eV to phonons, so the emission peaks at 4.11 eV. Of that relaxation, 0.34 eV is the correction for the cell's size, mostly for the ions' polarisation beyond it. The motion and its forces are only those within the cell. By the forces that set off that motion, the phonons' mean energy is 67 meV, and so the Huang–Rhys factor is 16. That makes the band 0.62 eV wide at half its height in the cold, and 0.67 eV at 300 K. The two states' parabolas cross 4.0 eV up, which is the classical barrier to capture without light. Any error in DD-RSH-CAM's gap passes into these energies.", "Much of the conduction-band bottom lies on La, whose 4f levels r²SCAN misplaces, so the defect's levels are less sure than usual.", "The levels on the other site are only for information, and are from r²SCAN's energies in the first supercell, counted from HSE06's valence-band top. On O2 it costs 1.64 eV more in mid-gap, and has (+4/0) at 1.71 eV; (0/−1) at 4.75 eV."]}, "run_times": {"this_property": ["Our DFT code, r²SCAN DFPT permittivity and Born charges with their ground state (5 atoms, 144 k-points, further k-points of its own for the field's response): 5 s on 16 vCPUs (Intel Xeon).", "Our DFT code, RPA@r²SCAN dielectric matrix at one q-point with its ground state (5 atoms, 9 k-points, 738 empty bands, 150 eV screening cutoff): 7 s on 4 vCPUs (AMD EPYC).", "Our DFT code, DD-RSH-CAM single point (5 atoms, 75 k-points): 6 s on 16 vCPUs (AMD EPYC).", "Our DFT code, DD-RSH-CAM's screened stand-in single point with band energies (5 atoms, 75 k-points, bands at 7 k-points): 91 s on 16 vCPUs (AMD EPYC).", "Our DFT code, r²SCAN single point (5 atoms, 144 k-points): 5 s on 4 vCPUs (AMD EPYC).", "Our DFT code, HSE06 single point with band energies (5 atoms, 75 k-points, bands at 7 k-points): 27 s on 16 vCPUs (AMD EPYC).", "Our DFT code, r²SCAN single point with band energies (5 atoms, 288 k-points, bands at 4 k-points): 5 s on 4 vCPUs (AMD EPYC).", "Our DFT code, r²SCAN DFPT Γ-point phonons, permittivity and Born charges with their ground state (5 atoms, 144 k-points, further k-points of its own for the field's response): 17 s on 4 vCPUs (AMD EPYC).", "pydefect, finite-size charge corrections, 85 runs: 2 to 6 s each on 4 vCPUs, summing to 3.2 min.", "Its runs, timed or not, include those on the perfect crystal, and the semilocal search for the defect's structures."]}}